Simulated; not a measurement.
{"subject": "A step of wet etching: the B–O bond of B(OH)₂–OSi(OH)₃, attacked in water by HF, with 1 further water molecule", "context": "The cluster is a free molecule that stands for one site of borosilicate glass, with no lattice to hold it. The etchant is met in dilute HF. Clusters and etchants are crossed systematically, so this needn't be a workable etch, and one step's rate isn't a film's etch rate.", "cluster_smiles": "O[Si](O)(O)[O:2][B:1](O)O", "etchant_smiles": "[FH:3]", "numbered_atoms": "1 is the centre, 2 leaves it, and 3 or an atom like it attacks. Protons on N, O, S and halogens are free to move, so the names are of the starting forms.", "total_charge": 0, "method": {"search": "A learned potential (OrbMol-v2), with a correction for the solvent that we fitted to DFT, searched at random for the complexes, intermediates and saddles, with protons passing directly or by way of the other molecules. It kept only paths on which the named etchant breaks the named bond, though a water may bind the centre too, and which leave the cluster's other bonds whole. So an attack by another of the molecules, on another bond or on a capping group may be faster. Most of that search ran on a quicker network that we taught to copy the potential, which then refined the lowest. All structures are closed shells, so no path by way of radicals, or of the solid's own electrons and holes, was searched.", "structures_and_vibrations": "B3LYP-D4 in PySCF, in a C-PCM continuum of water with SMD's radii (but at least 2 Å for metals), then converged the lowest candidates, followed each saddle downhill to both its ends by relaxations in short steps, and gave the vibrations, by differences of its forces. Its basis is def2-SVP on H to F, and def2-TZVP on heavier atoms without the main groups' f functions, with diffuse functions on N, chalcogens and halogens. Every structure, vibration and energy here is from DFT or beyond. ", "energies": "Final energies are single points by PySCF, in the def2-TZVPD basis with density fitting, in SMD's continuum of water at 25 °C, with SMD18's radii for Br and I and at least 2 Å for each metal. Elements past Kr have def2's scalar-relativistic core potentials, and there is no other relativity, no spin–orbit coupling and no counterpoise correction. The second continuum is C-PCM, with 1.2 times the van der Waals radii (1.32 Å for H, and at least 2.4 Å for metals) and no surface tensions. The values in a vacuum are on the same structures. There most ions with two or more negative charges don't bind their last electrons, which only the basis holds in. CCSD(T) is a composite estimate of its basis limit in a vacuum, with ωB97M-V's solvation energy added: Hartree–Fock in quadruple zeta, MP2's correlation extrapolated from triple and quadruple zeta (both by PySCF), and Psi4's DLPNO-CCSD(T) less its local MP2 in triple zeta, with its normal cut-offs, but for a tight one on pairs and looser ones on triples. The bases are jun-cc-pV(n+d)Z for H, B to F and Al to Cl, cc-pwCVnZ for the d block, and aug-cc-pwCVnZ less its highest diffuse shell for the heavier p block, with core potentials from Cu on. The d block's outer cores and the heavier p block's d shells are correlated, and other cores are frozen. On 14 small reactions of ours, the local approximation was 0.014 eV (0.6% of their mean size) from canonical CCSD(T) on average, and at most 0.04 eV (3%), and bound every complex a little too weakly.", "charges_and_bond_orders": "Charges, Wiberg's bond orders (both in intrinsic atomic orbitals) and frontier levels are ωB97M-V's in SMD. Atoms are numbered by their lines in that point's own structure, and angles are in degrees.", "free_energies": "A free energy adds to each method's energy the zero-point and thermal terms of a rigid rotor and harmonic oscillator, with Grimme's free-rotor entropy for soft modes, at 1 mol/L. Each state is the lowest arrangement that was found for it, with no symmetry number or entropy of conformers, so values are for one bond. Changes of conformer and of hydrogen bonds, the moves of protons away from an intermediate's centre or within the reactants' and products' complexes, and a metal's uptake of water are all taken to be fast.", "barriers_and_rates": "The barrier is the largest rise in free energy along the path, from the separate reactants, their complex, or any intermediate that is reached before that rise's top. B3LYP-D4, with estimated thermal terms, judges which minima off the path are so reached. But where such a minimum seemed deep enough to raise the barrier, and its way in lay within about 30 kJ/mol of that top, ωB97M-V at 25 °C settles it for all methods. Every method's barrier is along the path that is lowest by ωB97M-V, which needn't be its own lowest. Rates are Eyring's, with no tunnelling or recrossing. The continuum is that of pure water at 25 °C at every temperature, which is a rough stand-in for a hot or concentrated bath, and its own entropy is counted in the energy. Bringing molecules together costs a gas's entropy here, so a barrier from the separate reactants probably grows too fast with temperature, by roughly 15 kJ/mol in 100 K, and these rates give no reliable activation energy."}, "known_errors": "These calculations missed their check against measurements, in every method. On 31 measured rates of molecules in water, ωB97M-V's barriers are 13 kJ/mol (17%) off on average, which is over a hundredfold in rate. It orders 49 of 53 clearly different pairs of molecules' rates rightly, but its differences are about as far off as the measured ones are large. Against 19 etch rates of Si, Ge and their compounds, each taken as one site's barrier, it's 27 kJ/mol (30%) off, and orders only 16 of 21 clear pairs rightly, so it doesn't predict selectivities. Its 22 activation energies are 30 kJ/mol (51%) too low on average. No molecule tested an oxidation, fluoride's attack on Si, or any bond of Si or Ge but Si–O, and nothing tested HfO₂, ZrO₂, a low-k film or any III–V compound but AlN. For four reactions of fluoroborates, ωB97M-V's barriers are 16 kJ/mol (17%) off on average. In our own tests, three new searches in place of the one, with an earlier and less thorough way of following them up, moved 102 barriers by 4 kJ/mol (6%) on average, 13 of them by over 10, and by at most 26. Converging and vibrating the structures again in a triple-zeta basis on every atom moved 21 smaller cases' barriers by 1.2 kJ/mol (1.4%) on average, and by at most 4. The forces leave out the grid's response. Adding it, on a finer grid, moved 34 structures' free energies by 0.3 kJ/mol on average (0.4% of a typical barrier), and by at most 3.", "separate_reactants": {"about": "The zero of every level is the cluster alone at 1 mol/L, and the etchant together with its waters at 1 mol/L, each in the continuum.", "cluster": {"centre": "B2", "centre's_charge": 0.99, "centre's_neighbours": [{"atoms": "B2–O4", "group": "O(Si), which leaves", "length_ang": 1.375, "bond_order": 0.94, "charge": -0.89, "hydrogen_bonds_accepted": 0}, {"atoms": "B2–O1", "group": "OH", "length_ang": 1.367, "bond_order": 1.01, "charge": -0.75, "hydrogen_bonds_accepted": 0, "angle_from_the_leaving_atom": 121}, {"atoms": "B2–O3", "group": "OH", "length_ang": 1.369, "bond_order": 1.0, "charge": -0.75, "hydrogen_bonds_accepted": 0, "angle_from_the_leaving_atom": 119}], "highest_filled_eV": -11.565, "lowest_empty_eV": 0.49}, "etchant_with_its_waters": {"molecules": "HF + H₂O", "highest_filled_eV": -12.33}}, "mechanism": "associative: the centre takes a new group, and the bond breaks afterwards", "lowest_path_found": [{"point": "the reactants' complex", "molecules": "BSiH₅O₆ + HF + H₂O", "free_energy_at_25_C_kJ_per_mol": {"ωB97M-V": 18.6, "PBE0-D3(BJ)": 13.7, "r²SCAN-D4": 11.2, "LC-ωPBE-D3(BJ)": 19.5, "CCSD(T)": 22.2, "ωB97M-V in C-PCM": 19.6}, "energy_without_thermal_terms_by_ωB97M-V_kJ_per_mol": -27.8, "centre": "B6", "centre's_charge": 1.0, "centre's_neighbours": [{"atoms": "B6–O5", "group": "O(Si), which leaves", "length_ang": 1.365, "bond_order": 0.97, "charge": -0.87, "hydrogen_bonds_accepted": 0}, {"atoms": "B6–O7", "group": "OH", "length_ang": 1.366, "bond_order": 1.02, "charge": -0.74, "hydrogen_bonds_accepted": 0, "angle_from_the_leaving_atom": 121}, {"atoms": "B6–O8", "group": "OH", "length_ang": 1.377, "bond_order": 0.96, "charge": -0.72, "hydrogen_bonds_accepted": 1, "angle_from_the_leaving_atom": 120}], "imaginary_modes_counted_as_real_per_cm": ["7i"]}, {"point": "saddle 1", "what": "Between the two ends of its descents, B6–F9 forms and H17 moves from F9 to O10.", "unstable_mode_per_cm": "381i", "that_mode_mostly_changes": ["F9–H17", "B6–F9", "O10–H17"], "free_energy_at_25_C_kJ_per_mol": {"ωB97M-V": 54.1, "PBE0-D3(BJ)": 54.6, "r²SCAN-D4": 45.8, "LC-ωPBE-D3(BJ)": 56.9, "CCSD(T)": 64.5, "ωB97M-V in C-PCM": 59.7}, "energy_without_thermal_terms_by_ωB97M-V_kJ_per_mol": 6.0, "centre": "B6", "centre's_charge": 0.94, "centre's_neighbours": [{"atoms": "B6–O5", "group": "O(Si), which leaves", "length_ang": 1.418, "bond_order": 0.84, "charge": -0.9, "hydrogen_bonds_accepted": 0}, {"atoms": "B6–O7", "group": "OH", "length_ang": 1.397, "bond_order": 0.93, "charge": -0.78, "hydrogen_bonds_accepted": 0, "angle_from_the_leaving_atom": 118}, {"atoms": "B6–O8", "group": "OH", "length_ang": 1.404, "bond_order": 0.9, "charge": -0.77, "hydrogen_bonds_accepted": 1, "angle_from_the_leaving_atom": 115}, {"atoms": "B6–F9", "group": "F", "length_ang": 1.833, "bond_order": 0.32, "charge": -0.53, "hydrogen_bonds_accepted": 1, "angle_from_the_leaving_atom": 100}], "other_changing_bonds": [{"atoms": "F9–H17", "length_ang": 1.197, "bond_order": 0.35}, {"atoms": "O10–H17", "length_ang": 1.157, "bond_order": 0.47}]}, {"point": "intermediate 1", "what": "an adduct", "molecules": "BSiH₅O₆F⁻ + H₃O⁺", "free_energy_at_25_C_kJ_per_mol": {"ωB97M-V": 52.8, "PBE0-D3(BJ)": 54.1, "r²SCAN-D4": 47.0, "LC-ωPBE-D3(BJ)": 54.9, "CCSD(T)": 61.1, "ωB97M-V in C-PCM": 65.7}, "energy_without_thermal_terms_by_ωB97M-V_kJ_per_mol": -3.9, "centre": "B6", "centre's_charge": 0.94, "centre's_neighbours": [{"atoms": "B6–O5", "group": "O(Si), which leaves", "length_ang": 1.462, "bond_order": 0.77, "charge": -0.93, "hydrogen_bonds_accepted": 0}, {"atoms": "B6–O7", "group": "OH", "length_ang": 1.442, "bond_order": 0.82, "charge": -0.8, "hydrogen_bonds_accepted": 1, "angle_from_the_leaving_atom": 110}, {"atoms": "B6–O8", "group": "OH", "length_ang": 1.431, "bond_order": 0.86, "charge": -0.81, "hydrogen_bonds_accepted": 0, "angle_from_the_leaving_atom": 114}, {"atoms": "B6–F9", "group": "F", "length_ang": 1.539, "bond_order": 0.55, "charge": -0.51, "hydrogen_bonds_accepted": 1, "angle_from_the_leaving_atom": 104}]}, {"point": "saddle 2", "what": "Between the two ends of its descents, H15 moves from O10 to O8.", "unstable_mode_per_cm": "210i", "that_mode_mostly_changes": ["O8–H15"], "free_energy_at_25_C_kJ_per_mol": {"ωB97M-V": 66.5, "PBE0-D3(BJ)": 68.9, "r²SCAN-D4": 60.5, "LC-ωPBE-D3(BJ)": 69.2, "CCSD(T)": 75.0, "ωB97M-V in C-PCM": 76.9}, "energy_without_thermal_terms_by_ωB97M-V_kJ_per_mol": 8.9, "centre": "B6", "centre's_charge": 0.93, "centre's_neighbours": [{"atoms": "B6–O5", "group": "O(Si), which leaves", "length_ang": 1.46, "bond_order": 0.76, "charge": -0.92, "hydrogen_bonds_accepted": 0}, {"atoms": "B6–O7", "group": "OH", "length_ang": 1.432, "bond_order": 0.87, "charge": -0.81, "hydrogen_bonds_accepted": 0, "angle_from_the_leaving_atom": 114}, {"atoms": "B6–O8", "group": "OH", "length_ang": 1.45, "bond_order": 0.81, "charge": -0.8, "hydrogen_bonds_accepted": 0, "angle_from_the_leaving_atom": 111}, {"atoms": "B6–F9", "group": "F", "length_ang": 1.526, "bond_order": 0.57, "charge": -0.53, "hydrogen_bonds_accepted": 1, "angle_from_the_leaving_atom": 104}], "other_changing_bonds": [{"atoms": "O8–H15", "length_ang": 2.041, "bond_order": 0.05}]}, {"point": "intermediate 2", "what": "an adduct", "molecules": "BSiH₆O₆F + H₂O", "free_energy_at_25_C_kJ_per_mol": {"ωB97M-V": 15.4, "PBE0-D3(BJ)": 16.5, "r²SCAN-D4": 11.0, "LC-ωPBE-D3(BJ)": 17.6, "CCSD(T)": 19.1, "ωB97M-V in C-PCM": 17.5}, "energy_without_thermal_terms_by_ωB97M-V_kJ_per_mol": -41.9, "centre": "B6", "centre's_charge": 0.98, "centre's_neighbours": [{"atoms": "B6–O5", "group": "O(Si), which leaves", "length_ang": 1.437, "bond_order": 0.81, "charge": -0.92, "hydrogen_bonds_accepted": 0}, {"atoms": "B6–O7", "group": "OH", "length_ang": 1.425, "bond_order": 0.86, "charge": -0.8, "hydrogen_bonds_accepted": 0, "angle_from_the_leaving_atom": 112}, {"atoms": "B6–O8", "group": "OH₂", "length_ang": 1.583, "bond_order": 0.56, "charge": -0.61, "hydrogen_bonds_accepted": 0, "angle_from_the_leaving_atom": 109}, {"atoms": "B6–F9", "group": "F", "length_ang": 1.413, "bond_order": 0.73, "charge": -0.51, "hydrogen_bonds_accepted": 0, "angle_from_the_leaving_atom": 111}]}, {"point": "saddle 3", "what": "Between the two ends of its descents, H15 moves from O10 to O5 and H17 moves from O7 to O10.", "unstable_mode_per_cm": "202i", "that_mode_mostly_changes": ["O5–H15", "O7–H17", "O10–H15"], "free_energy_at_25_C_kJ_per_mol": {"ωB97M-V": 52.9, "PBE0-D3(BJ)": 51.6, "r²SCAN-D4": 43.5, "LC-ωPBE-D3(BJ)": 52.7, "CCSD(T)": 59.8, "ωB97M-V in C-PCM": 57.9}, "energy_without_thermal_terms_by_ωB97M-V_kJ_per_mol": 3.6, "centre": "B6", "centre's_charge": 0.95, "centre's_neighbours": [{"atoms": "B6–O5", "group": "O(Si), which leaves", "length_ang": 1.537, "bond_order": 0.64, "charge": -0.85, "hydrogen_bonds_accepted": 1}, {"atoms": "B6–O7", "group": "OH", "length_ang": 1.446, "bond_order": 0.83, "charge": -0.79, "hydrogen_bonds_accepted": 1, "angle_from_the_leaving_atom": 105}, {"atoms": "B6–O8", "group": "OH", "length_ang": 1.451, "bond_order": 0.81, "charge": -0.79, "hydrogen_bonds_accepted": 1, "angle_from_the_leaving_atom": 111}, {"atoms": "B6–F9", "group": "F", "length_ang": 1.428, "bond_order": 0.7, "charge": -0.52, "hydrogen_bonds_accepted": 0, "angle_from_the_leaving_atom": 106}], "other_changing_bonds": [{"atoms": "O5–H15", "length_ang": 1.305, "bond_order": 0.31}, {"atoms": "O7–H17", "length_ang": 1.841, "bond_order": 0.07}, {"atoms": "O10–H15", "length_ang": 1.129, "bond_order": 0.5}]}, {"point": "intermediate 3", "what": "an adduct", "molecules": "BSiH₆O₆F + H₂O", "free_energy_at_25_C_kJ_per_mol": {"ωB97M-V": 39.4, "PBE0-D3(BJ)": 40.7, "r²SCAN-D4": 34.7, "LC-ωPBE-D3(BJ)": 40.7, "CCSD(T)": 44.7, "ωB97M-V in C-PCM": 41.8}, "energy_without_thermal_terms_by_ωB97M-V_kJ_per_mol": -9.8, "centre": "B6", "centre's_charge": 0.98, "centre's_neighbours": [{"atoms": "B6–O5", "group": "OH(Si), which leaves", "length_ang": 1.661, "bond_order": 0.48, "charge": -0.79, "hydrogen_bonds_accepted": 0}, {"atoms": "B6–O7", "group": "OH", "length_ang": 1.413, "bond_order": 0.89, "charge": -0.79, "hydrogen_bonds_accepted": 0, "angle_from_the_leaving_atom": 108}, {"atoms": "B6–O8", "group": "OH", "length_ang": 1.426, "bond_order": 0.85, "charge": -0.77, "hydrogen_bonds_accepted": 1, "angle_from_the_leaving_atom": 107}, {"atoms": "B6–F9", "group": "F", "length_ang": 1.405, "bond_order": 0.74, "charge": -0.5, "hydrogen_bonds_accepted": 0, "angle_from_the_leaving_atom": 101}]}, {"point": "saddle 4", "what": "Between the two ends of its descents, B6–O5 breaks.", "unstable_mode_per_cm": "187i", "that_mode_mostly_changes": ["O5–B6"], "free_energy_at_25_C_kJ_per_mol": {"ωB97M-V": 38.4, "PBE0-D3(BJ)": 41.3, "r²SCAN-D4": 35.1, "LC-ωPBE-D3(BJ)": 43.6, "CCSD(T)": 43.2, "ωB97M-V in C-PCM": 39.2}, "energy_without_thermal_terms_by_ωB97M-V_kJ_per_mol": -7.9, "note": "By ωB97M-V, with the thermal terms, it lies under a neighbouring minimum, and so is no barrier from that side.", "centre": "B6", "centre's_charge": 1.0, "centre's_neighbours": [{"atoms": "B6–O5", "group": "OH(Si), which leaves", "length_ang": 1.925, "bond_order": 0.3, "charge": -0.83, "hydrogen_bonds_accepted": 0}, {"atoms": "B6–O7", "group": "OH", "length_ang": 1.383, "bond_order": 0.96, "charge": -0.77, "hydrogen_bonds_accepted": 0, "angle_from_the_leaving_atom": 102}, {"atoms": "B6–O8", "group": "OH", "length_ang": 1.396, "bond_order": 0.9, "charge": -0.75, "hydrogen_bonds_accepted": 1, "angle_from_the_leaving_atom": 102}, {"atoms": "B6–F9", "group": "F", "length_ang": 1.378, "bond_order": 0.78, "charge": -0.48, "hydrogen_bonds_accepted": 0, "angle_from_the_leaving_atom": 97}]}, {"point": "the products' complex", "molecules": "SiH₄O₄ + BH₂O₂F + H₂O", "free_energy_at_25_C_kJ_per_mol": {"ωB97M-V": 12.9, "PBE0-D3(BJ)": 10.0, "r²SCAN-D4": 8.1, "LC-ωPBE-D3(BJ)": 16.7, "CCSD(T)": 12.3, "ωB97M-V in C-PCM": 12.7}, "energy_without_thermal_terms_by_ωB97M-V_kJ_per_mol": -31.7, "centre": "B6", "centre's_charge": 1.07, "centre's_neighbours": [{"atoms": "B6–O5", "group": "OH(Si), which leaves", "length_ang": 5.446, "bond_order": 0, "charge": -0.91, "hydrogen_bonds_accepted": 0}, {"atoms": "B6–O7", "group": "OH", "length_ang": 1.352, "bond_order": 1.04, "charge": -0.77, "hydrogen_bonds_accepted": 0}, {"atoms": "B6–O8", "group": "OH", "length_ang": 1.354, "bond_order": 1.04, "charge": -0.77, "hydrogen_bonds_accepted": 0}, {"atoms": "B6–F9", "group": "F", "length_ang": 1.361, "bond_order": 0.81, "charge": -0.47, "hydrogen_bonds_accepted": 0}]}], "barrier": {"at_25_C_kJ_per_mol": {"ωB97M-V": 66.5, "PBE0-D3(BJ)": 68.9, "r²SCAN-D4": 60.5, "LC-ωPBE-D3(BJ)": 69.2, "CCSD(T)": 75.0, "ωB97M-V in C-PCM": 76.9}, "range_over_the_methods_kJ_per_mol": 16.4, "that_range_as_percent_of_ωB97M-V's_barrier": 25, "by_ωB97M-V_it_runs": "from the separate reactants to saddle 2", "its_parts_by_ωB97M-V_kJ_per_mol": {"energy_in_a_vacuum": 9.4, "the_continuum": -0.5, "zero_point_energy": 9.9, "thermal_enthalpy": -2.9, "minus_T_times_entropy": 50.6}, "the_same_rise_by_the_structures'_B3LYP-D4_kJ_per_mol": 69.4}, "rates": [{"celsius": 25, "barrier_by_ωB97M-V_kJ_per_mol": 66.5, "log10_of_the_rate_per_second_with_1_mol_per_L_of_etchant": {"ωB97M-V": 1.1, "PBE0-D3(BJ)": 0.7, "r²SCAN-D4": 2.2, "LC-ωPBE-D3(BJ)": 0.7, "CCSD(T)": -0.3, "ωB97M-V in C-PCM": -0.7}, "log10_of_the_dilute_rate_constant_from_the_separate_reactants_by_ωB97M-V_L_per_mol_s": 1.1}, {"celsius": 80, "barrier_by_ωB97M-V_kJ_per_mol": 75.8, "log10_of_the_rate_per_second_with_1_mol_per_L_of_etchant": {"ωB97M-V": 1.7, "PBE0-D3(BJ)": 1.3, "r²SCAN-D4": 2.5, "LC-ωPBE-D3(BJ)": 1.3, "CCSD(T)": 0.4, "ωB97M-V in C-PCM": 0.1}}], "another_path": {"mechanism": "associative: the centre takes a new group, and the bond breaks afterwards", "points": ["the reactants' complex", {"point": "saddle 5", "what": "Between the two ends of its descents, B6–F9 forms, H16 moves from F9 to O10 and H17 moves from O10 to O7.", "unstable_mode_per_cm": "322i", "that_mode_mostly_changes": ["F9–H16", "B6–F9", "O10–H16"], "free_energy_at_25_C_kJ_per_mol": {"ωB97M-V": 70.0, "PBE0-D3(BJ)": 73.6, "r²SCAN-D4": 63.1, "LC-ωPBE-D3(BJ)": 73.5, "CCSD(T)": 80.0, "ωB97M-V in C-PCM": 79.3}, "energy_without_thermal_terms_by_ωB97M-V_kJ_per_mol": 23.4, "centre": "B6", "centre's_charge": 0.93, "centre's_neighbours": [{"atoms": "B6–O5", "group": "O(Si), which leaves", "length_ang": 1.423, "bond_order": 0.84, "charge": -0.91, "hydrogen_bonds_accepted": 0}, {"atoms": "B6–O7", "group": "OH", "length_ang": 1.421, "bond_order": 0.87, "charge": -0.78, "hydrogen_bonds_accepted": 0, "angle_from_the_leaving_atom": 118}, {"atoms": "B6–O8", "group": "OH", "length_ang": 1.405, "bond_order": 0.91, "charge": -0.78, "hydrogen_bonds_accepted": 0, "angle_from_the_leaving_atom": 117}, {"atoms": "B6–F9", "group": "F", "length_ang": 1.741, "bond_order": 0.38, "charge": -0.52, "hydrogen_bonds_accepted": 1, "angle_from_the_leaving_atom": 101}], "other_changing_bonds": [{"atoms": "O7–H17", "length_ang": 1.992, "bond_order": 0.05}, {"atoms": "F9–H16", "length_ang": 1.249, "bond_order": 0.31}, {"atoms": "O10–H16", "length_ang": 1.12, "bond_order": 0.5}], "other_imaginary_modes_counted_as_real_per_cm": ["32i"]}, "intermediate 2", "saddle 3", "intermediate 3", "saddle 4", "the products' complex"], "barrier_at_25_C_kJ_per_mol": {"ωB97M-V": 70.0, "PBE0-D3(BJ)": 73.6, "r²SCAN-D4": 63.1, "LC-ωPBE-D3(BJ)": 73.5, "CCSD(T)": 80.0, "ωB97M-V in C-PCM": 79.3}}, "net_reaction": {"about": "That bond's reaction with the neutral reagent, between separate molecules in the continuum with no explicit water, each at 1 mol/L but for water, which is pure. Against eight measured equilibria, ωB97M-V's net reactions are 28 kJ/mol (109%) too favourable for the four in which HF replaces a borate's OH, and 6 (47%) off on average for the rest. Against the NBS tables (Wagman et al., J. Phys. Chem. Ref. Data 11, Suppl. 2, 1982), ωB97M-V in SMD hydrates a lone HF 14 kJ/mol (43%) too weakly, and a water 4 kJ/mol (16%) too strongly, which by itself makes the side with HF too high.", "smiles": "F + OB(O)O[Si](O)(O)O >> OB(O)F + O[Si](O)(O)O", "free_energy_at_25_C_kJ_per_mol": {"ωB97M-V": -24.8, "PBE0-D3(BJ)": -24.6, "r²SCAN-D4": -27.4, "LC-ωPBE-D3(BJ)": -23.5, "CCSD(T)": -23.3, "ωB97M-V in C-PCM": -20.8}, "energy_without_thermal_terms_by_ωB97M-V_kJ_per_mol": -15.8}, "starts_in_the_search": 9930, "series": ["B–OSi(OH)₃, with OH or F on the centre, in which what changes is the number of F groups on the centre", "B(OH)₂ bound to a bridge, in which what changes is the group that leaves", "B(OH)₂–OSi(OH)₃ with each etchant"], "structures_ang": {"the separate cluster": ["O 2.422 1.452 0.560", "B 1.533 0.458 0.258", "O 1.956 -0.838 0.142", "O 0.203 0.745 0.060", "Si -1.135 -0.137 -0.262", "O -1.400 -1.011 1.094", "O -0.992 -1.056 -1.603", "O -2.360 0.864 -0.652", "H 2.009 2.328 0.617", "H 2.907 -0.954 0.293", "H -2.158 -1.614 1.121", "H -0.351 -1.783 -1.606", "H -2.633 1.546 -0.021"], "the reactants' complex": ["O -0.812 -0.884 2.912", "Si -0.091 -0.453 1.512", "O 0.463 1.087 1.503", "O 1.183 -1.425 1.255", "O -1.278 -0.666 0.414", "B -1.725 -0.260 -0.810", "O -2.881 -0.760 -1.341", "O -1.012 0.673 -1.530", "F 2.872 -0.686 -0.703", "O 1.680 1.108 -1.772", "H -0.289 -0.871 3.727", "H -0.168 1.819 1.566", "H 1.833 -1.195 0.553", "H -3.320 -1.402 -0.762", "H -1.421 0.902 -2.379", "H 2.372 0.091 -1.161", "H 1.884 1.953 -1.339", "H 0.709 0.970 -1.646"], "saddle 1": ["O 2.907 0.458 -0.450", "Si 1.430 -0.230 -0.443", "O 1.343 -1.097 0.959", "O 1.282 -1.174 -1.771", "O 0.234 0.856 -0.351", "B -1.124 0.795 -0.752", "O -1.719 1.963 -1.236", "O -1.499 -0.413 -1.360", "F -1.931 0.671 0.889", "O -0.820 -0.735 2.415", "H 3.221 0.900 -1.253", "H 1.962 -1.825 1.126", "H 0.359 -1.331 -2.042", "H -1.328 2.761 -0.854", "H -2.375 -0.375 -1.771", "H -0.617 -0.252 3.236", "H -1.383 -0.032 1.688", "H 0.057 -0.940 1.970"], "intermediate 1": ["O 1.237 1.081 -1.126", "Si 1.460 0.234 0.289", "O 1.993 -1.288 0.005", "O 2.605 1.064 1.099", "O 0.020 0.236 1.004", "B -1.118 -0.671 0.857", "O -0.752 -1.809 0.052", "O -1.731 -1.047 2.095", "F -2.161 0.145 0.072", "O -1.186 1.491 -1.789", "H 1.959 1.188 -1.765", "H 1.240 -1.906 -0.098", "H 3.000 0.675 1.894", "H -1.399 -2.525 0.110", "H -1.933 -0.276 2.643", "H -1.659 0.940 -1.064", "H -1.402 1.103 -2.658", "H -0.174 1.367 -1.620"], "saddle 2": ["O 2.027 0.481 -1.582", "Si 0.400 0.551 -1.446", "O -0.019 1.480 -2.720", "O -0.267 -0.976 -1.600", "O -0.153 1.122 -0.058", "B -0.140 0.725 1.347", "O 0.017 1.821 2.256", "O 0.843 -0.317 1.575", "F -1.517 0.111 1.583", "O -0.936 -2.131 0.562", "H 2.522 0.053 -0.867", "H -0.958 1.654 -2.878", "H -0.055 -1.514 -2.379", "H -0.605 2.536 2.061", "H -0.069 -2.060 1.032", "H 1.066 -0.392 2.513", "H -0.717 -1.780 -0.388", "H -1.439 -1.365 0.988"], "intermediate 2": ["O 1.705 1.319 2.267", "Si 1.042 0.235 1.241", "O 1.215 -1.191 2.025", "O 1.832 0.246 -0.211", "O -0.500 0.575 0.903", "B -1.538 -0.256 0.359", "O -1.147 -1.625 0.310", "O -1.837 0.209 -1.124", "F -2.769 -0.022 1.012", "O 0.316 0.071 -2.485", "H 1.907 2.209 1.944", "H 0.601 -1.881 1.718", "H 2.778 0.033 -0.237", "H -1.849 -2.207 -0.011", "H -0.997 0.182 -1.727", "H -2.202 1.110 -1.174", "H 0.463 0.842 -3.056", "H 0.978 0.151 -1.756"], "saddle 3": ["O 0.727 -2.536 -0.925", "Si -0.476 -1.600 -0.346", "O -1.626 -1.245 -1.449", "O -1.054 -2.519 0.872", "O 0.133 -0.157 0.172", "B -0.628 1.178 0.205", "O 0.365 2.152 0.601", "O -1.280 1.429 -1.066", "F -1.666 1.029 1.174", "O 2.228 0.434 1.204", "H 1.232 -2.226 -1.691", "H -1.723 -0.269 -1.573", "H -1.818 -2.197 1.373", "H -0.006 3.042 0.684", "H 1.311 -0.001 0.711", "H -0.651 1.755 -1.726", "H 1.936 1.384 1.174", "H 2.995 0.348 0.607"], "intermediate 3": ["O -0.219 -1.979 -1.366", "Si -1.000 -0.649 -0.866", "O -2.291 -0.954 0.074", "O -1.637 0.250 -2.057", "O 0.164 0.237 -0.040", "B 1.408 -0.453 0.817", "O 0.840 -1.174 1.891", "O 2.077 -1.339 -0.077", "F 2.151 0.685 1.171", "O -0.406 2.619 0.658", "H 0.718 -2.025 -1.053", "H -2.171 -1.488 0.874", "H -1.078 0.525 -2.799", "H 0.360 -0.603 2.507", "H 2.641 -0.864 -0.705", "H -0.127 3.262 -0.015", "H -0.063 1.205 0.243", "H -1.365 2.746 0.745"], "saddle 4": ["O -0.522 2.115 1.603", "Si 0.606 1.259 0.793", "O 1.263 2.103 -0.436", "O 1.663 0.900 1.982", "O -0.005 -0.105 0.088", "B -0.449 -0.319 -1.772", "O -0.589 -1.692 -1.873", "O 0.639 0.291 -2.398", "F -1.585 0.462 -1.775", "O -1.106 -1.984 1.529", "H -1.261 2.496 1.105", "H 1.206 1.646 -1.306", "H 2.455 0.387 1.765", "H -1.427 -2.019 -1.514", "H 1.376 -0.319 -2.551", "H -1.353 -1.681 2.418", "H -0.425 -0.821 0.662", "H -0.487 -2.717 1.680"], "the products' complex": ["O 1.348 -0.515 -2.371", "Si 1.239 -0.246 -0.765", "O 1.395 1.343 -0.368", "O -0.216 -0.597 -0.127", "O 2.460 -1.167 -0.193", "B -1.385 2.220 1.655", "O -1.805 0.959 1.405", "O -0.260 2.830 1.214", "F -2.193 2.972 2.451", "O -1.166 -3.043 -0.440", "H 0.718 -0.079 -2.964", "H 2.197 1.825 -0.621", "H -0.598 -1.516 -0.236", "H -1.209 0.412 0.834", "H 0.324 2.281 0.640", "H -1.769 -3.115 -1.197", "H -1.685 -3.353 0.320", "H 2.603 -1.211 0.764"], "saddle 5": ["O -1.502 -1.485 -0.265", "Si -1.573 -0.448 1.004", "O -3.093 -0.007 1.420", "O -0.957 -1.230 2.300", "O -0.736 0.853 0.535", "B 0.337 1.046 -0.381", "O 0.285 0.358 -1.623", "O 0.810 2.361 -0.528", "F 1.631 0.233 0.453", "O 2.795 -0.666 -1.386", "H -1.888 -2.371 -0.200", "H -3.580 0.593 0.834", "H -1.043 -0.829 3.179", "H -0.263 -0.442 -1.554", "H 0.762 2.858 0.301", "H 2.350 -0.259 -0.442", "H 2.079 -0.413 -2.019", "H 3.588 -0.152 -1.628"]}, "run_times": ["search by a learned potential (OrbMol-v2) plus a model of solvation, 2 runs (13 to 18 atoms): 172 to 930 s each on 16 vCPUs (AMD EPYC).", "convergence of saddles, with the descents to their ends, by B3LYP-D4 in C-PCM water, in PySCF, 7 runs (18 atoms): 340 to 686 s each on 8 vCPUs (AMD EPYC, Intel Xeon).", "relaxation of the lowest candidates by B3LYP-D4 in C-PCM water, in PySCF, 6 runs (18 atoms): 30 to 465 s each on 8 vCPUs (AMD EPYC, Intel Xeon).", "vibrations by B3LYP-D4 in C-PCM water, in PySCF, 11 runs (13 to 18 atoms): 165 to 309 s each on 16 vCPUs (AMD EPYC, Intel Xeon).", "def2-TZVPD single points in PySCF, in four functionals in SMD water, and in ωB97M-V also in C-PCM and a vacuum, 17 runs (2 to 18 atoms): 11 to 632 s each on 4 vCPUs (AMD EPYC, Intel Xeon).", "relaxation of the lowest candidates by B3LYP-D4 in C-PCM water, in PySCF, 5 runs (2 to 13 atoms): 12 to 233 s each on 4 vCPUs (AMD EPYC).", "search by a learned potential (OrbMol-v2) plus a model of solvation, 4 runs (2 to 9 atoms): 11 to 243 s each on 4 vCPUs (AMD EPYC).", "vibrations by B3LYP-D4 in C-PCM water, in PySCF, 4 runs (2 to 9 atoms): 7 to 62 s each on 4 vCPUs (AMD EPYC)."]}